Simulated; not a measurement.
{"fragment": "C2H5", "formula": "C2H5", "face": "NbSi₂(10-12)", "about": "Part of a network of reactions for the thermal atomic layer deposition of NbSi2 on itself. The slab was cut from the crystal at rev-vdW-DF2's lattice (a = 4.810, c = 6.607 Å), and is 7.6 Å thick, with its lowest 52% of atoms held and Si outermost. In rev-vdW-DF2 it had the lowest surface energy, by only 1 to 3%, of 24 endings of 6 low-index faces that aren't polar, each in its smallest cell, at chemical potentials midway between those of the film's equilibria with its two neighbouring solids. In rev-vdW-DF2's tests of this slab with Cl, CO and an adatom, a finer k-mesh than the energies' moved an energy of adsorption by up to 0.006 eV (0.5%), a wider cell (where the site was the same) by 0.01 eV (1.0%), and more held layers by 0.03 eV (2.5%), where the percentages are of those energies' mean size.", "method": "Plane-wave PAW DFT. rev-vdW-DF2 made the structures and vibrations, from starts that learned potentials proposed, and r²SCAN+rVV10, optB88-vdW and RPBE are single points on those structures. optB88-vdW is close kin to rev-vdW-DF2, so their agreement shows little, and RPBE has no dispersion, so it binds large fragments too weakly. A star marks what is adsorbed. Each fragment is alone in its cell on a clean face, where a film that grows is crowded and rough. Energies are electronic, with no zero-point energy unless they say so. The slab is Nb27Si60, with its lowest 45 atoms held, in a cell of 1.53 nm² by 25 Å, with a dipole correction. Its k-mesh is 2×2 shifted for structures and 3×3 shifted for energies, which are extrapolated from a Gaussian smearing of 0.2 eV. Each energy had a search for lower electronic states. rev-vdW-DF2's also tested for a magnet, and the other methods have spin only where it found one. Free molecules and solids were relaxed in rev-vdW-DF2 too, in cells and meshes of their own, and each method has one cutoff for them and the slab. Atoms count as bonded within 1.22 times the sum of their covalent radii plus 0.1 Å, and hollows of different stacking aren't told apart. Wavenumbers are with the slab held still, so by the reduced mass the stretch of a bond to one of its atoms is too low, by up to about half where that atom is much the lighter.", "search": "The learned potential PET-MAD relaxed 40 starts, which were made by docking it at random sites. It then tried 16 changes to the lowest. Another learned potential relaxed 96 more starts. DFT relaxed 5 of the proposed structures.", "known_errors": ["Against 9 binding energies of H, O and small molecules on Ru, Rh and Ir, derived from measurements, the mean absolute error was 0.33 eV (29% of the mean size) in rev-vdW-DF2, 0.49 (43%) in r²SCAN+rVV10, 0.33 (29%) in optB88-vdW and 0.29 (25%) in RPBE. In rev-vdW-DF2, all of them were too strong. RPBE's error is mostly that of NH₃ and two alkanes, which it binds too weakly or not at all. In rev-vdW-DF2, 7 differences between them of over 0.2 eV (0.61 on average) were 25% off, and 100% had the right sign. So rev-vdW-DF2 missed our pass mark (0.2 eV and 25%, with differences under 50% off and 85% right in sign). Trends between faces are barely tested. No measured case had a halogen, a precursor or a large ligand, or was on Mo or a compound.", "A random 75 early fragments were searched again, about three times as hard and from another seed. In rev-vdW-DF2 that found a state over 0.1 eV lower (3% of a mean formation energy) in 6 of them, by at most 0.8 eV. The larger ones among them had had about 50 to 65 starts on PET-MAD, where later ones have 112."], "formation_energy_eV": {"reaction": "2 CH4(g) → C2H5* + 1.5 H2(g)", "rev-vdW-DF2": 0.52, "r²SCAN+rVV10": 0.53, "optB88-vdW": 0.53, "RPBE": 1.24, "range": "0.72 eV, 102% of their mean size (0.01 eV without RPBE)", "signs": "agree"}, "in_rev-vdW-DF2": {"bonded": "C to 1 Nb and 1 Si; H to 1 Nb", "bonds_to_the_slab_Å": {"C1–Si(s)": [1.93], "C1–Nb(s)": [2.7], "H3–Nb(s)": [2.15]}, "own_bonds_Å": {"C1–H2": 1.1, "C1–H3": 1.14, "C1–C4": 1.54, "C4–H5": 1.1, "C4–H6": 1.1, "C4–H7": 1.1}, "bader_charge_e": -0.65, "bader_charges_e": {"C1": -0.69, "H2": 0.04, "H3": -0.06, "C4": 0.04, "H5": 0.0, "H6": 0.01, "H7": 0.01}, "work_function_eV": {"clean": 4.98, "with_it": 4.62}, "d_band_centre_of_the_bonded_atoms_when_clean_eV": 0.64, "largest_move_of_a_slab_atom_Å": 0.11, "wavenumbers_cm-1": "78 107 184 239 255 481 609 913 982 986 1172 1226 1361 1392 1436 1441 2544 2934 2957 2999 3011", "poses_and_their_eV_above_it_on_the_structures_mesh": [["C to 1 Nb and 1 Si; H to 1 Nb", 0.0], ["C to 1 Nb and 1 Si; H to 1 Nb", 0.05], ["C to 1 Si", 0.09], ["C to 1 Si; H to 1 Nb", 0.09], ["C to 1 Si", 0.18]], "structure_Å": "C1 0.00 0.00 1.50; H2 -0.67 0.77 1.91; H3 0.96 0.59 1.36; C4 0.30 -1.10 2.53; H5 0.90 -1.91 2.09; H6 -0.63 -1.55 2.91; H7 0.86 -0.69 3.39; Nb(s) 1.43 0.50 -0.73; Si(s) -0.94 -0.72 -0.02"}, "run_times": ["a search for a fragment's poses with the learned potential PET-MAD (94 atoms): 132 s on 16 vCPUs (AMD EPYC).", "relaxations with a learned potential, and not DFT (94 atoms): 12 s on one shared H100.", "rev-vdW-DF2 relaxation of a slab, 6 runs (87 to 94 atoms): 33 to 365 s each on 16 vCPUs (AMD EPYC, Intel Xeon).", "rev-vdW-DF2 single point on a slab, with a search for lower electronic states, 3 runs (87 to 94 atoms): 16 to 202 s each on 16 vCPUs (AMD EPYC).", "r²SCAN+rVV10 single point on a slab, with a search for lower electronic states, 2 runs (87 to 94 atoms): 89 to 162 s each on 16 vCPUs (AMD EPYC).", "optB88-vdW single point on a slab, with a search for lower electronic states, 2 runs (87 to 94 atoms): 48 to 66 s each on 16 vCPUs (AMD EPYC).", "RPBE single point on a slab, with a search for lower electronic states, 2 runs (87 to 94 atoms): 24 to 87 s each on 16 vCPUs (AMD EPYC, Intel Xeon).", "rev-vdW-DF2 force constants of an adsorbate by finite differences in the DFT code, 2 runs (94 atoms): 289 to 612 s each on 16 vCPUs (AMD EPYC, Intel Xeon)."]}